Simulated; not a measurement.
{"formula": "Ca2Ni3Ga5", "space_group": "Ibam", "property": "Bader charges", "method": {"name": "r²SCAN, with Bader's analysis of the density", "program": "our DFT code", "known_error": "In our tests on over 100 crystals, our DFT code's and VASP's mean charges of an element differed by 0.01 e in the median, and by about 0.3 e at most, in perchlorates, where our DFT code's match a calculation with all the electrons."}, "notes": ["Sites are numbered by element in the order of the structure's list, and are given only where an element's atoms differ by 0.05 e or more.", "A Bader charge is not an oxidation state: in a salt it's usually smaller, and in an alloy it also counts how the atoms share the space.", "Our own script averages the atoms' charges, and gives any maximum of the density on a bond between two like atoms of a non-metal or metalloid to those atoms.", "Electrons between the atoms, as in an electride, count as an atom's unless the density has a maximum there."], "caution": "The crystal's structure or ground state is in some doubt; see the notes after the results.", "structure": {"cell": {"a": 9.756, "b": 12.294, "c": 5.56}, "sites": [["Ca", "8j", 0.2257, 0.3567, 0], ["Ni", "4a", 0, 0, 0.25], ["Ni", "8j", 0.0892, 0.6441, 0], ["Ga", "4b", 0.5, 0, 0.25], ["Ga", "8g", 0, 0.2104, 0.25], ["Ga", "8j", 0.1727, 0.0888, 0]], "relaxed_in": "r²SCAN", "starting_structure": "a calculated one from the Alexandria database"}, "values": {"mean_charges_e": {"Ca": 1.36, "Ni": -0.6, "Ga": -0.18}, "charges_of_unlike_sites_e": {"Ni1": -0.41, "Ni2": -0.69, "Ga1": -0.02, "Ga2": -0.2, "Ga3": -0.25}, "mean_basin_volumes_Å3": {"Ca": 13.2, "Ni": 16.5, "Ga": 18.2}}, "ground_state": {"method": "r²SCAN", "program": "our DFT code", "energy_above_hull_meV_per_atom": 35, "magnetic_order": "ferromagnetic", "kind_of_order_is_decided_in_this_method": false}, "notes_on_the_results": {"notes": ["The remaining notes are on the crystal's structure and ground state.", "The magnetic order is undecided, since the lowest states are too close to rank with confidence. DFT often gives a metal weak moments that the real one lacks, so this one's may not be real."]}, "run_times": {"this_property": ["Our DFT code, r²SCAN single point with Bader charges (20 atoms, 288 k-points, spin-polarised): 1.8 min on 16 vCPUs (AMD EPYC)."]}}